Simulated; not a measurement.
{"formula": "Sr2In2O5", "space_group": "Ima2", "property": "point defect", "of": {"defect": "F on O's site", "site": ["O", "8c", 0.0161, 0.7442, 0.2403]}, "method": {"name": "HSE06 supercell at one k-point, with the atoms held where r²SCAN left them after a search in PBEsol, and corrected for its size", "program": "VASP 6.6.1, with our DFT code for the band gap and the permittivities, and pydefect 0.10.1 for the correction", "known_error": "Twenty donors' levels were 0.13 eV from measured ones on average, but the eight deeper than 0.1 eV were 0.3 off and the worst 1.2."}, "notes": ["Only the nearest neighbours are listed, so longer bonds may be left out.", "A shallow level's depth isn't the hybrid's own, since the model takes its mass and permittivity from the study in r²SCAN.", "The remaining notes are on the crystal's structure and ground state.", "The gap of an oxide of Zn, Cd, In or tetravalent Sn in r²SCAN is often half the real one."], "caution": "Some of these results are doubtful; see the notes after them.", "structure": {"cell": {"a": 15.862, "b": 6.066, "c": 5.837}, "sites": [["Sr", "8c", 0.107, 0.025, 0], ["In", "4a", 0, 0, 0.4866], ["In", "4b", 0.25, 0.5634, 0.028], ["O", "4b", 0.25, 0.6178, 0.3858], ["O", "8c", 0.0161, 0.7442, 0.2403], ["O", "8c", 0.1385, 0.0782, 0.4436]], "relaxed_in": "r²SCAN", "starting_structure": "a measured one from the Crystallography Open Database"}, "values": {"host_band_gap_eV": 2.3, "stable_charges": [1, 0], "transition_levels": [{"charges": "+1/0", "above_valence_band_eV": 2.28, "below_conduction_band_eV": 0.03, "kind": "shallow donor"}]}, "ground_state": {"method": "r²SCAN", "program": "our DFT code", "energy_above_hull_meV_per_atom": 46, "magnetic_order": "none"}, "notes_on_the_results": {"notes": ["Charges from +1 to −1 were calculated, in a supercell of 90 atoms whose images lie 12.2 Å apart. There, at one mean-value k-point, away from Γ, VASP relaxed ten defect structures with PBEsol, and then, with r²SCAN, the best at each charge that the defect held. A relaxation stops, often at its first step in the second functional, once it is predicted to gain under 4 meV more in the first or 8 meV in the second, and that gain is counted. One that runs out of steps may have up to 50 meV left. The size correction (after Kumagai and Oba) uses a static permittivity of 11.4 to 15.8 by axis. Of three sites it is on the one that is lowest at a charge of +1, by 0.30 and 0.93 eV in PBEsol. Its other charges were started only there, and on another site its levels may differ.", "VASP then ran HSE06 on two of the defect's structures and on the perfect cell, with the atoms held. Those are the states that were stable in r²SCAN or might become so, and the hybrid hasn't tested any other charge. The valence-band top is the perfect cell's highest level, moved by r²SCAN's step from its k-point to the true top, and the gap of 2.3 eV is HSE06's by our DFT code.", "As the Fermi level rises through the gap, the defect's charge goes from +1 to 0. (+1/0) is shallow: no deeper state of its electron was found, and a hydrogen-like model with a calculated band mass of 0.33 free-electron masses binds it by roughly 0.027 eV. No negative state was found to be stable in the gap.", "Counting from the valence-band top, the study from r²SCAN's energies, in the same gap, has (+1/0) shallow, about 0.027 eV from the conduction-band bottom by a hydrogen-like model.", "At a charge of +1, it has 2 In at 2.23 Å and 4 Sr at 2.66 to 2.98 Å, where O had 2 In at 2.12 Å and 4 Sr at 2.64 to 2.81 Å.", "In HSE06 some of the charge is in a band at a charge of 0, so that state is left out.", "At a charge of −1 the extra electrons spread widely from each of the search's usual starting structures that settled in PBEsol, whose conduction band lies too low. So four distorted starting structures were relaxed again at a k-point where that band lies 0.41 eV higher. None gave a settled structure with those electrons localised in the gap. A DX centre isn't ruled out.", "These further numbers aren't settled. A state at a charge of 0 isn't counted, since some of the charge is in a band. If it is counted, then by HSE06's own states, at +1 and 0, (+1/0) lies 0.40 eV inside the conduction band. The energy of so spread an electron depends on the cell. At its one k-point, the perfect crystal's lowest empty level lies 0.63 eV above the conduction-band bottom, and the electron gains up to 0.09 eV by exchange with itself."]}, "run_times": {"this_property": ["Our DFT code, r²SCAN single point (18 atoms, 32 k-points): 14 s on 4 vCPUs (Intel Xeon 6975P-C).", "Our DFT code, HSE06 single point (18 atoms, 64 k-points): 2.0 min on 16 vCPUs (AMD EPYC).", "Our DFT code, r²SCAN single point with band energies (18 atoms, 64 k-points, bands at 4 k-points): 25 s on 4 vCPUs (Intel Xeon).", "Our DFT code, r²SCAN DFPT Γ-point phonons, permittivity and Born charges with their ground state (18 atoms, 120 k-points, further k-points of its own for the field's response): 1.8 min on 16 vCPUs (AMD EPYC).", "pydefect, finite-size charge corrections, 10 runs: 2 s each on 4 vCPUs, summing to 20 s.", "Its runs, timed or not, include those on the perfect crystal, and the semilocal search for the defect's structures."]}}